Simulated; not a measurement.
{"material": "amorphous Mg₀.₉Sc₀.₁O₁.₀₅ on 4H-SiC", "family": "amorphous insulators on GaN and silicon carbide", "design": {"channel": "4H-SiC", "host": "Mg", "guest": "Sc", "share": 0.1, "nitrogen": 0}, "what": "one cell of amorphous Mg₀.₉Sc₀.₁O₁.₀₅", "formula": "Mg56Sc6O65", "method": "Quenched from the melt with the learned potential PET-MAD, which also gave the vibrations, and relaxed with its cell in r²SCAN (our DFT code). The gap with vibrations is from one snapshot, so its difference from the gap at rest is noisy. A gap is at Γ. It passes over one filled level for every 20 anions, and up to as many empty ones that are spread over fewer than ten atoms. The optical permittivity is from r²SCAN in VASP.", "check_against_measurements": {"summary": "Barriers for holes were compared with 18 photoemission values from three groups, mostly of simple oxides on GaN. A change of insulator within one group's values was 0.63 eV off, against 1.03 eV for predicting no change, but among the metal oxides alone it was hardly better than predicting no change. Barriers for electrons failed the same check (1.6 eV off, no better than no change), and oxynitrides, the interface's own dipole and the other properties are unchecked.", "properties": {"barrier for holes": {"bar": "missed, with an error in a change of 0.63 eV, where 0.5 was allowed and predicting no change gives 1.03", "least_change_taken_as_resolved": "0.65 eV"}}, "failed": {"barrier for electrons": "an error in a change of 1.63 eV, against a bar of 0.50 and 1.60 for predicting no change"}}, "known_limit": "Against 12 measured cases on GaN and SiC, ten of this method's conduction edges were within about 0.8 eV, as often high as low. MgO's was about 3 eV too low, and that of an oxide of Al and Ti 1.5 eV too high. So a change in the barrier for electrons between insulators was no better than predicting none.", "caveats": ["By our own rule, a cell is partly crystallised if its cations' strongest Bragg peak is over half a perfect crystal's. Glassy ones have 0.15 to 0.4 of it, and some lie between.", "The hybrid's gaps of these glasses can miss those of real films by about 2 eV either way. Silica's is 9.9 eV against a measured 8.9 (Afanas'ev and Stesmans, 2000), and MgO's barriers on GaN are 2.3 eV for holes and 0.1 for electrons, against a measured 1.2 and 2.8 (Supardan and colleagues, 2019)."], "quench_ps": 14.4, "partly_crystallised": false, "density_g_cm3": 3.131, "optical_permittivity_zz": 3.088, "gap_ev": {"r2scan": 3.637, "hse06": 4.581, "dielectric_dependent_pbe0": 6.002, "dielectric_dependent_pbe0_with_vibrations": 5.738}, "cations": {"Mg": {"anions_around": 4.875, "median_bond_angstrom": 2.054}, "Sc": {"anions_around": 5.833, "median_bond_angstrom": 2.087}}, "largest_force_left_ev_angstrom": 0.261, "structure_from_learned_potential": {"lattice_angstrom": [[11.404, 0.0, 0.0], [0.0, 11.404, 0.0], [0.0, 0.0, 11.404]], "sites_fractional": [["Mg", 0.7002, 0.4173, 0.5794], ["Mg", 0.9382, 0.3797, 0.5746], ["Mg", 0.0981, 0.6357, 0.4835], ["O", 0.014, 0.1189, 0.857], ["O", 0.9773, 0.662, 0.3193], ["O", 0.7509, 0.7593, 0.0047], ["Mg", 0.9462, 0.1121, 0.4556], ["O", 0.5423, 0.9393, 0.8789], ["O", 0.8888, 0.3459, 0.9517], ["O", 0.1349, 0.4885, 0.216], ["Mg", 0.2385, 0.8878, 0.7868], ["Mg", 0.4945, 0.7024, 0.2111], ["O", 0.2285, 0.8395, 0.5377], ["O", 0.5878, 0.687, 0.8173], ["Mg", 0.1317, 0.2088, 0.9611], ["Mg", 0.6558, 0.0662, 0.9301], ["Mg", 0.7502, 0.356, 0.839], ["O", 0.4649, 0.2013, 0.2585], ["Mg", 0.6745, 0.1301, 0.4613], ["O", 0.4751, 0.4547, 0.3704], ["Mg", 0.7419, 0.0227, 0.2403], ["Mg", 0.1395, 0.3109, 0.2519], ["O", 0.6182, 0.2931, 0.4852], ["Mg", 0.0344, 0.1756, 0.6898], ["O", 0.9067, 0.9771, 0.66], ["O", 0.8372, 0.7212, 0.7731], ["O", 0.2731, 0.1908, 0.8639], ["Sc", 0.5293, 0.9745, 0.6816], ["Mg", 0.5565, 0.4693, 0.2146], ["O", 0.6427, 0.0471, 0.0992], ["O", 0.0268, 0.5881, 0.8617], ["Mg", 0.2903, 0.1796, 0.6896], ["O", 0.4011, 0.0502, 0.075], ["Mg", 0.7921, 0.1091, 0.7002], ["O", 0.6646, 0.5895, 0.5835], ["Mg", 0.0721, 0.9101, 0.5799], ["O", 0.6476, 0.6127, 0.1768], ["O", 0.2882, 0.0229, 0.3711], ["O", 0.063, 0.3417, 0.6948], ["O", 0.3988, 0.1709, 0.5465], ["O", 0.6346, 0.1027, 0.6319], ["Mg", 0.3565, 0.2113, 0.1127], ["Mg", 0.5594, 0.7188, 0.6437], ["O", 0.7357, 0.189, 0.8475], ["Mg", 0.176, 0.4318, 0.6048], ["Mg", 0.5355, 0.2455, 0.6345], ["Mg", 0.8112, 0.424, 0.0884], ["Mg", 0.3036, 0.4997, 0.3094], ["O", 0.6796, 0.488, 0.9319], ["Mg", 0.7979, 0.692, 0.1647], ["Mg", 0.8492, 0.9193, 0.056], ["Mg", 0.4497, 0.0317, 0.2968], ["O", 0.8913, 0.2062, 0.5891], ["O", 0.4059, 0.549, 0.1759], ["Mg", 0.4303, 0.4851, 0.7109], ["Mg", 0.939, 0.1842, 0.2236], ["O", 0.355, 0.0075, 0.7307], ["O", 0.3155, 0.3605, 0.6829], ["Mg", 0.2924, 0.7068, 0.6248], ["O", 0.6811, 0.3507, 0.1886], ["O", 0.1593, 0.1004, 0.5928], ["Mg", 0.904, 0.684, 0.9406], ["Mg", 0.5202, 0.9219, 0.0791], ["O", 0.5063, 0.7195, 0.381], ["O", 0.3151, 0.7381, 0.7923], ["O", 0.4679, 0.8834, 0.5475], ["Mg", 0.5269, 0.405, 0.913], ["Mg", 0.9906, 0.4189, 0.8274], ["O", 0.1867, 0.6483, 0.0309], ["Mg", 0.9799, 0.485, 0.3258], ["Mg", 0.3192, 0.9889, 0.5453], ["O", 0.1618, 0.6001, 0.6568], ["O", 0.8841, 0.0851, 0.1024], ["O", 0.977, 0.8397, 0.973], ["Mg", 0.1309, 0.814, 0.0241], ["Mg", 0.1396, 0.6792, 0.2368], ["O", 0.483, 0.2875, 0.0208], ["Mg", 0.7736, 0.3301, 0.3325], ["O", 0.0697, 0.1622, 0.3382], ["Mg", 0.2784, 0.3593, 0.8553], ["Mg", 0.8763, 0.1726, 0.9534], ["O", 0.0034, 0.9494, 0.4234], ["Mg", 0.3571, 0.0493, 0.9092], ["Mg", 0.2153, 0.1733, 0.439], ["Sc", 0.7059, 0.8254, 0.8446], ["O", 0.822, 0.452, 0.4477], ["Mg", 0.6253, 0.6381, 0.0027], ["O", 0.1864, 0.2134, 0.1212], ["Mg", 0.5219, 0.5794, 0.4668], ["Mg", 0.4516, 0.7801, 0.876], ["O", 0.7608, 0.7872, 0.4546], ["Mg", 0.6013, 0.8519, 0.4279], ["O", 0.9253, 0.354, 0.2277], ["Mg", 0.2938, 0.9307, 0.1284], ["O", 0.1516, 0.856, 0.1946], ["O", 0.8267, 0.4429, 0.7085], ["O", 0.4775, 0.7363, 0.0344], ["O", 0.5747, 0.3829, 0.734], ["Mg", 0.1283, 0.9885, 0.3103], ["Sc", 0.4416, 0.2896, 0.4043], ["O", 0.2401, 0.6538, 0.3743], ["Mg", 0.7212, 0.5771, 0.7621], ["O", 0.7974, 0.9722, 0.8886], ["O", 0.3754, 0.502, 0.8826], ["O", 0.2494, 0.9161, 0.9561], ["O", 0.2676, 0.3263, 0.3724], ["Mg", 0.8232, 0.8294, 0.6156], ["O", 0.9565, 0.7225, 0.5525], ["O", 0.4296, 0.6132, 0.6041], ["O", 0.9059, 0.5776, 0.0831], ["Mg", 0.5882, 0.2155, 0.1361], ["O", 0.8218, 0.8615, 0.2192], ["O", 0.1329, 0.3884, 0.9374], ["Mg", 0.3543, 0.6004, 0.0297], ["Sc", 0.9682, 0.9476, 0.8292], ["Mg", 0.8112, 0.6203, 0.4919], ["O", 0.0828, 0.8445, 0.744], ["O", 0.612, 0.0072, 0.3598], ["Mg", 0.0084, 0.6834, 0.7142], ["Sc", 0.0703, 0.5074, 0.0496], ["O", 0.6629, 0.8585, 0.6727], ["Mg", 0.2017, 0.6123, 0.8371], ["Mg", 0.3447, 0.7961, 0.3934], ["O", 0.4261, 0.8707, 0.226], ["Sc", 0.9084, 0.8163, 0.3657], ["O", 0.8101, 0.1513, 0.3474], ["O", 0.0616, 0.4641, 0.4773]]}, "structure_after_r2scan": {"lattice_angstrom": [[11.166, 0.322, 0.118], [0.322, 10.936, -0.109], [0.118, -0.109, 11.612]], "sites_fractional": [["Mg", 0.7231, 0.4132, 0.582], ["Mg", 0.9572, 0.381, 0.5524], ["Mg", 0.0908, 0.6356, 0.471], ["O", 0.0304, 0.0768, 0.8231], ["O", 0.9779, 0.6679, 0.3255], ["O", 0.708, 0.7844, 0.0004], ["Mg", 0.9308, 0.1101, 0.4486], ["O", 0.5258, 0.9507, 0.9014], ["O", 0.9926, 0.3393, 0.9645], ["O", 0.1272, 0.4803, 0.2056], ["Mg", 0.1853, 0.972, 0.7746], ["Mg", 0.4936, 0.698, 0.2093], ["O", 0.2021, 0.7883, 0.5353], ["O", 0.5561, 0.6922, 0.8029], ["Mg", 0.1536, 0.2764, 0.9969], ["Mg", 0.6312, 0.0966, 0.9169], ["Mg", 0.8892, 0.4112, 0.8438], ["O", 0.4438, 0.1949, 0.2293], ["Mg", 0.6759, 0.144, 0.489], ["O", 0.4673, 0.4325, 0.3593], ["Mg", 0.6954, 0.0083, 0.261], ["Mg", 0.1289, 0.3221, 0.2976], ["O", 0.6089, 0.3135, 0.4939], ["Mg", 0.032, 0.1545, 0.67], ["O", 0.8908, 0.9735, 0.6477], ["O", 0.8213, 0.7381, 0.7725], ["O", 0.3009, 0.1883, 0.9567], ["Sc", 0.4952, 0.0175, 0.6321], ["Mg", 0.5447, 0.4649, 0.2113], ["O", 0.654, 0.0492, 0.0931], ["O", 0.0252, 0.5815, 0.8671], ["Mg", 0.2899, 0.2103, 0.7007], ["O", 0.3724, 0.9867, 0.1122], ["Mg", 0.7895, 0.1292, 0.7163], ["O", 0.664, 0.6042, 0.5764], ["Mg", 0.0473, 0.8817, 0.5779], ["O", 0.6471, 0.5946, 0.154], ["O", 0.2897, 0.025, 0.3802], ["O", 0.1381, 0.2866, 0.6339], ["O", 0.3969, 0.1831, 0.562], ["O", 0.6258, 0.1367, 0.6606], ["Mg", 0.311, 0.1554, 0.1264], ["Mg", 0.5365, 0.7336, 0.6287], ["O", 0.7914, 0.2522, 0.848], ["Mg", 0.2009, 0.4179, 0.5384], ["Mg", 0.5176, 0.2933, 0.6494], ["Mg", 0.7909, 0.4539, 0.1086], ["Mg", 0.3055, 0.4836, 0.2931], ["O", 0.7488, 0.5166, 0.9156], ["Mg", 0.7644, 0.7192, 0.1526], ["Mg", 0.7976, 0.9508, 0.0367], ["Mg", 0.4357, 0.0135, 0.2785], ["O", 0.8849, 0.2179, 0.5867], ["O", 0.3968, 0.5487, 0.1696], ["Mg", 0.4505, 0.5293, 0.7632], ["Mg", 0.9763, 0.1907, 0.1905], ["O", 0.3488, 0.0381, 0.7436], ["O", 0.3619, 0.3649, 0.7469], ["Mg", 0.2426, 0.6903, 0.6697], ["O", 0.6699, 0.3414, 0.1809], ["O", 0.1517, 0.0376, 0.6024], ["Mg", 0.8684, 0.6733, 0.9381], ["Mg", 0.5378, 0.9031, 0.0707], ["O", 0.5033, 0.686, 0.379], ["O", 0.2942, 0.642, 0.8256], ["O", 0.4411, 0.8661, 0.54], ["Mg", 0.6401, 0.3721, 0.882], ["Mg", 0.1944, 0.4871, 0.799], ["O", 0.1769, 0.6736, 0.0562], ["Mg", 0.963, 0.4932, 0.3039], ["Mg", 0.2811, 0.9396, 0.5248], ["O", 0.1405, 0.5557, 0.6413], ["O", 0.9278, 0.0713, 0.0762], ["O", 0.9624, 0.8303, 0.9637], ["Mg", 0.0023, 0.9076, 0.1087], ["Mg", 0.1386, 0.676, 0.2304], ["O", 0.5459, 0.2461, 0.9564], ["Mg", 0.7677, 0.319, 0.3221], ["O", 0.0641, 0.1705, 0.3634], ["Mg", 0.391, 0.3355, 0.9195], ["Mg", 0.9228, 0.1752, 0.9385], ["O", 0.0057, 0.9447, 0.4208], ["Mg", 0.3648, 0.0267, 0.9203], ["Mg", 0.2109, 0.1687, 0.4748], ["Sc", 0.664, 0.8422, 0.8324], ["O", 0.8181, 0.4511, 0.434], ["Mg", 0.5937, 0.6204, 0.985], ["O", 0.1479, 0.2142, 0.1541], ["Mg", 0.5305, 0.5401, 0.4745], ["Mg", 0.4028, 0.7722, 0.8787], ["O", 0.7457, 0.8062, 0.4377], ["Mg", 0.5732, 0.8469, 0.4075], ["O", 0.9051, 0.3546, 0.2191], ["Mg", 0.2727, 0.8448, 0.0826], ["O", 0.1377, 0.8686, 0.2008], ["O", 0.869, 0.478, 0.6823], ["O", 0.4425, 0.7446, 0.0409], ["O", 0.6093, 0.4239, 0.7206], ["Mg", 0.1361, 0.9979, 0.3168], ["Sc", 0.451, 0.2585, 0.3969], ["O", 0.2336, 0.6289, 0.3657], ["Mg", 0.7126, 0.5786, 0.7466], ["O", 0.7739, 0.9952, 0.8663], ["O", 0.4848, 0.4905, 0.9325], ["O", 0.2553, 0.8854, 0.9136], ["O", 0.271, 0.3212, 0.4002], ["Mg", 0.7936, 0.834, 0.6072], ["O", 0.94, 0.7201, 0.5529], ["O", 0.4076, 0.6123, 0.6003], ["O", 0.8991, 0.5957, 0.0941], ["Mg", 0.579, 0.214, 0.1195], ["O", 0.8376, 0.8765, 0.1999], ["O", 0.227, 0.4332, 0.9608], ["Mg", 0.3353, 0.5716, 0.0174], ["Sc", 0.9392, 0.9161, 0.811], ["Mg", 0.8043, 0.6262, 0.4779], ["O", 0.0904, 0.8179, 0.7455], ["O", 0.5655, 0.0445, 0.4031], ["Mg", 0.9755, 0.6293, 0.7029], ["Sc", 0.0686, 0.5173, 0.0428], ["O", 0.6308, 0.8807, 0.6652], ["Mg", 0.132, 0.7402, 0.9016], ["Mg", 0.3478, 0.7086, 0.4573], ["O", 0.5642, 0.8703, 0.2366], ["Sc", 0.9008, 0.828, 0.3569], ["O", 0.7894, 0.1355, 0.3537], ["O", 0.0624, 0.4484, 0.4385]]}, "run_times": ["r²SCAN and HSE06 on the channel's crystal in our DFT code (8 atoms): 8 s on 16 vCPUs (Intel Xeon).", "melt, quench and vibrations of the glass with PET-MAD, 6 runs (127 atoms): 2,487 to 2,578 s each on 4 vCPUs (AMD EPYC).", "r²SCAN relaxation of the glass in our DFT code, 6 runs (127 atoms): 144 to 797 s each on 16 vCPUs (AMD EPYC).", "levels of the glass in our DFT code, once with HSE06 and twice with dielectric-dependent PBE0, 6 runs (127 atoms): 471 to 939 s each on 16 vCPUs (AMD EPYC, Intel Xeon).", "melt and quench of the insulator on the channel with PET-MAD, 10 runs (301 atoms): 1,082 to 2,079 s each on 16 vCPUs (AMD EPYC, Intel Xeon).", "r²SCAN relaxation of the stack in our DFT code, 10 runs (397 atoms): 174 to 667 s each on 16 vCPUs (AMD EPYC, Intel Xeon)."]}